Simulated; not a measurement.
{"formula": "Sr3Zn9Ga2", "space_group": "Immm", "property": "Bader charges", "method": {"name": "r²SCAN, with Bader's analysis of the density", "program": "our DFT code", "known_error": "In our tests on over 100 crystals, our DFT code's and VASP's mean charges of an element differed by 0.01 e in the median, and by about 0.3 e at most, in perchlorates, where our DFT code's match a calculation with all the electrons."}, "notes": ["Sites are numbered by element in the order of the structure's list, and are given only where an element's atoms differ by 0.05 e or more.", "A Bader charge is not an oxidation state: in a salt it's usually smaller, and in an alloy it also counts how the atoms share the space.", "Our own script averages the atoms' charges, and gives any maximum of the density on a bond between two like atoms of a non-metal or metalloid to those atoms.", "Electrons between the atoms, as in an electride, count as an atom's unless the density has a maximum there."], "structure": {"cell": {"a": 4.387, "b": 9.792, "c": 13.074}, "sites": [["Sr", "2a", 0, 0, 0], ["Sr", "4i", 0, 0, 0.3036], ["Zn", "2d", 0.5, 0, 0.5], ["Zn", "8l", 0, 0.2835, 0.1277], ["Zn", "8l", 0, 0.3551, 0.3326], ["Ga", "4h", 0, 0.211, 0.5]], "relaxed_in": "r²SCAN", "starting_structure": "a calculated one from the Alexandria database"}, "values": {"mean_charges_e": {"Sr": 1.33, "Zn": -0.36, "Ga": -0.38}, "charges_of_unlike_sites_e": {"Zn1": -0.28, "Zn2": -0.33, "Zn3": -0.4}, "mean_basin_volumes_Å3": {"Sr": 18.7, "Zn": 20.3, "Ga": 21.2}}, "ground_state": {"method": "r²SCAN", "program": "our DFT code", "energy_above_hull_meV_per_atom": 94, "magnetic_order": "none"}, "run_times": {"this_property": ["Our DFT code, r²SCAN single point with Bader charges (14 atoms, 324 k-points): 24 s on 16 vCPUs (Intel Xeon)."]}}